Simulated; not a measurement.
{"material": "Pd₂Ga on InAlAs₂(001)", "family": "metallic compounds on III–V and II–VI semiconductors", "design": {"semiconductor": "InAlAs2", "face": "(001)", "contact": "Pd2Ga"}, "name": "Pd₂Ga on InAlAs₂(001)", "semiconductor": "InAlAs2", "semiconductor_face": "(001)", "contact": "Pd2Ga", "contact_structure": "relaxed from COD 8102983", "contact_space_group": "Pnma", "spin": "none, so any magnetic order is left out", "terminating_element": null, "segregated_element": null, "method": "Periodic cells of alternating semiconductor and contact, each with two interfaces and its own orientation of the contact, which takes the strain. The learned potential PET-MAD chose each cell's endings and arrangement. Our DFT code then relaxed all but the semiconductor's middle in r²SCAN (PAW, 480 eV). A barrier joins r²SCAN's Fermi level to the bulk's HSE06 band edges through the electrostatic potential in that middle, with spin–orbit coupling in the valence edge. It and the interface energy are means of the cell's two interfaces. The interface energy is against the bulk semiconductor and the strained contact, whose strain energy is the learned potential's, at the chemical potentials given, which are in the middle of any range that is left free, and against the pure element for any added atoms. That with no reservoir has each cell at the potentials that favour it least, of those that the two crystals allow with the difference between the two mixed elements held as given. A relaxation has settled once its forces are under 0.12 eV/Å and the next step promises under 0.03 eV, or once they are under 0.35 eV/Å and two steps have gained under 0.03 eV.", "check_against_measurements": {"summary": "This method failed its comparison with measurements on such contacts. Against 47 published barriers of cleanly laid contacts on III–V crystals, nearly all pure metals and two on an antimony-covered face, it was 0.30 eV off (root mean square), and 0.19 eV too low on average. The difference between two contacts on one crystal was 0.22 eV off, which is worse than the 0.17 eV of predicting none, though the difference between two semiconductors under one metal did beat that. These compounds, the ordered alloys and interface energies are unchecked. So these values are this method's, and aren't known to be a real contact's.", "properties": {}}, "notes": ["arsenic's chemical potential is against its layers as r²SCAN relaxed them, which lie much further apart than in grey arsenic", "every interface is clean and at 0 K; the search lets the outer 3 to 4 Å of each crystal mix, which for a reactive metal can take up most or all of the contact, as that may be only 11 Å thick", "the search is short and can miss the lowest arrangement, and the barriers have no image lowering or band bending", "the k-mesh is shifted to leave out the zone's centre, so states at a band's very edge aren't sampled; a negative barrier means that the Fermi level lies in the band, and its size is rough", "VASP supplied the band edges' small steps from the k-mesh to the true extrema, and the spin–orbit shift", "the two mixed elements' chemical potentials differ as the energies of formation of InAs and AlAs do, or as nearly as the contact allows", "InAlAs₂ is an ordered crystal, which stands for the alloy with equal parts"], "caution": "Some of these results are doubtful; see the notes after them.", "electron_barrier_eV": 0.54, "hole_barrier_eV": 0.82, "hse06_band_gap_eV": 1.36, "interface_energy_J_per_m2": 0.85, "interface_energy_with_no_reservoir_J_per_m2": 1.33, "values_are": "means over the cells", "cells_without_a_result": 0, "barrier_standard_error_eV": 0.1, "barrier_standard_error_is": "from the 0.14 eV by which such a contact's cells usually scatter", "chemical_potentials_against_the_elements_eV": {"In": -0.37, "Al": -0.85, "As": -0.37, "Pd": -0.49, "Ga": -0.98}, "cells": [{"contact_face": "(100)", "contact_strains_percent": [6.6, 2.5], "area_angstrom2": 69.1, "formula": "Al15As31Ga16In17Pd38", "electron_barrier_eV": 0.61, "hole_barrier_eV": 0.75, "interface_energy_J_per_m2": 0.72, "rough_electron_barriers_at_the_semiconductors_upper_and_lower_faces_from_the_field_in_its_middle_eV": [0.53, 0.69], "depth_of_the_deepest_atom_whose_bonding_differs_from_the_bulks_angstrom": 4.3, "k_mesh": [4, 4, 1], "largest_force_eV_per_angstrom": 0.061, "relaxation_settled": true, "thickest_mixed_layer_angstrom": 0.7, "contact_atoms": 54, "contact_atoms_over_3.6_angstrom_from_the_semiconductors": 27, "structure_from_the_learned_potential": {"lattice_angstrom": [[8.311, 0.0, 0.0], [0.0, 8.311, 0.0], [-2.746, 1.95, 34.586]], "species": ["Pd", "Pd", "Pd", "Pd", "Ga", "Ga", "Pd", "Pd", "Ga", "Ga", "Pd", "Pd", "Pd", "Pd", "Pd", "Pd", "As", "As", "As", "In", "In", "In", "In", "In", "As", "As", "As", "As", "Al", "Al", "Al", "Al", "As", "As", "As", "As", "In", "In", "In", "In", "As", "As", "As", "As", "Al", "Al", "Al", "Al", "As", "As", "As", "As", "In", "In", "In", "In", "As", "As", "As", "As", "Al", "Al", "Al", "Al", "As", "As", "As", "As", "In", "In", "In", "In", "As", "As", "As", "As", "Pd", "Al", "Pd", "Al", "Al", "Pd", "Pd", "Pd", "Pd", "Pd", "Pd", "Ga", "Ga", "Ga", "Pd", "Pd", "Ga", "Pd", "Pd", "Pd", "Pd", "Pd", "Pd", "Ga", "Ga", "Ga", "Ga", "Pd", "Pd", "Pd", "Pd", "Pd", "Pd", "Pd", "Pd", "Ga", "Ga", "Ga", "Ga", "Pd", "Pd"], "cartesian_positions_angstrom": [[6.724, 6.258, -15.469], [6.73, 2.089, -15.46], [2.035, 0.013, -15.028], [1.924, 4.164, -14.988], [7.636, 4.177, -14.428], [7.597, 0.015, -14.359], [4.853, 4.179, -14.317], [4.901, 8.315, -14.294], [3.353, 6.232, -13.774], [3.372, 2.109, -13.751], [0.765, 6.291, -13.481], [0.76, 2.037, -13.455], [6.22, 2.164, -12.707], [6.29, 6.16, -12.692], [2.651, 8.315, -12.245], [2.562, 4.171, -12.229], [0.196, 8.302, -11.957], [5.106, 8.307, -11.779], [5.006, 4.176, -11.762], [8.206, 4.156, -11.711], [2.201, 2.089, -10.478], [2.204, 6.234, -10.469], [6.182, 2.008, -10.044], [6.186, 6.309, -10.031], [0.12, 2.07, -8.696], [0.123, 6.25, -8.688], [4.064, 2.085, -8.541], [4.064, 6.244, -8.535], [0.03, 0.006, -7.292], [0.02, 4.158, -7.311], [4.139, 8.322, -7.209], [4.141, 4.163, -7.212], [6.258, 0.001, -5.925], [6.257, 4.156, -5.927], [2.063, 0.001, -5.887], [2.055, 4.155, -5.896], [6.233, 6.233, -4.298], [6.233, 2.078, -4.298], [2.078, 6.233, -4.298], [2.078, 2.078, -4.298], [0.0, 6.233, -2.695], [0.0, 2.078, -2.695], [4.156, 6.233, -2.695], [4.156, 2.078, -2.695], [0.0, 0.0, -1.348], [0.0, 4.156, -1.348], [4.156, 8.311, -1.348], [4.156, 4.156, -1.348], [6.233, 0.0, 0.0], [6.233, 4.156, 0.0], [2.078, 0.0, 0.0], [2.078, 4.156, 0.0], [6.233, 6.233, 1.603], [6.233, 2.078, 1.603], [2.078, 6.233, 1.603], [2.078, 2.078, 1.603], [0.0, 6.233, 3.206], [0.0, 2.078, 3.206], [4.156, 6.233, 3.206], [4.156, 2.078, 3.206], [0.0, 0.0, 4.554], [0.0, 4.156, 4.554], [4.156, 8.311, 4.554], [4.156, 4.156, 4.554], [6.205, -0.016, 5.921], [6.212, 4.042, 5.924], [2.101, 0.042, 5.915], [2.099, 4.151, 5.914], [5.89, 6.151, 7.431], [2.056, 6.258, 7.465], [2.421, 2.102, 7.559], [6.208, 1.992, 7.627], [0.185, 2.155, 8.994], [7.813, 6.631, 9.23], [4.279, 2.029, 9.542], [4.376, 6.364, 9.786], [1.889, 6.253, 10.041], [1.04, 3.954, 10.464], [6.171, 8.24, 10.468], [0.719, 0.191, 10.468], [5.976, 3.922, 10.744], [3.483, 4.093, 11.022], [3.322, 0.136, 11.026], [7.782, 5.572, 11.426], [7.852, 2.209, 11.49], [5.163, 1.996, 12.359], [5.207, 6.105, 12.27], [2.497, 2.045, 12.462], [2.598, 6.155, 12.549], [6.619, 8.204, 12.917], [1.055, 8.205, 12.945], [1.124, 4.06, 13.126], [6.645, 4.037, 13.28], [3.909, 8.182, 13.77], [3.962, 4.075, 13.813], [7.53, 6.212, 14.192], [7.527, 1.881, 14.205], [2.075, 6.134, 15.005], [2.101, 1.968, 14.972], [4.851, 6.145, 15.016], [4.816, 1.962, 15.05], [0.66, 4.049, 15.647], [0.645, 8.209, 15.573], [6.272, 4.043, 15.797], [6.246, 8.205, 15.759], [3.359, 4.039, 16.469], [3.361, 8.216, 16.452], [8.111, 6.137, 16.897], [8.13, 1.961, 16.881], [5.218, 6.119, 17.548], [5.244, 1.965, 17.588], [2.527, 6.127, 17.71], [2.514, 1.97, 17.718], [6.664, 4.039, 18.328], [6.674, 8.198, 18.279], [1.083, 4.053, 18.358], [1.089, 8.196, 18.346]]}, "structure_relaxed_in_r2scan": {"lattice_angstrom": [[8.311, 0.0, 0.0], [0.0, 8.311, 0.0], [-2.741, 1.957, 34.583]], "species": ["Pd", "Pd", "Pd", "Pd", "Ga", "Ga", "Pd", "Pd", "Ga", "Ga", "Pd", "Pd", "Pd", "Pd", "Pd", "Pd", "As", "As", "As", "In", "In", "In", "In", "In", "As", "As", "As", "As", "Al", "Al", "Al", "Al", "As", "As", "As", "As", "In", "In", "In", "In", "As", "As", "As", "As", "Al", "Al", "Al", "Al", "As", "As", "As", "As", "In", "In", "In", "In", "As", "As", "As", "As", "Al", "Al", "Al", "Al", "As", "As", "As", "As", "In", "In", "In", "In", "As", "As", "As", "As", "Pd", "Al", "Pd", "Al", "Al", "Pd", "Pd", "Pd", "Pd", "Pd", "Pd", "Ga", "Ga", "Ga", "Pd", "Pd", "Ga", "Pd", "Pd", "Pd", "Pd", "Pd", "Pd", "Ga", "Ga", "Ga", "Ga", "Pd", "Pd", "Pd", "Pd", "Pd", "Pd", "Pd", "Pd", "Ga", "Ga", "Ga", "Ga", "Pd", "Pd"], "cartesian_positions_angstrom": [[6.758, 6.25, -15.457], [6.746, 2.08, -15.458], [1.954, 0.009, -15.045], [1.893, 4.16, -14.995], [7.647, 4.163, -14.455], [7.587, 0.012, -14.371], [4.848, 4.178, -14.316], [4.854, 8.321, -14.315], [3.329, 6.224, -13.837], [3.332, 2.108, -13.815], [0.773, 6.273, -13.444], [0.765, 2.046, -13.429], [6.28, 2.185, -12.687], [6.312, 6.16, -12.672], [2.639, 8.312, -12.238], [2.605, 4.165, -12.242], [0.134, 8.303, -11.998], [5.078, 8.316, -11.792], [5.044, 4.175, -11.751], [8.234, 4.162, -11.742], [2.22, 2.058, -10.506], [2.22, 6.262, -10.501], [6.169, 1.983, -10.043], [6.17, 6.337, -10.029], [0.123, 2.068, -8.702], [0.125, 6.246, -8.695], [4.052, 2.087, -8.535], [4.05, 6.237, -8.53], [0.026, 0.004, -7.294], [0.021, 4.156, -7.316], [4.136, 8.319, -7.211], [4.15, 4.16, -7.208], [6.254, 0.001, -5.916], [6.264, 4.156, -5.915], [2.06, 0.001, -5.879], [2.059, 4.156, -5.889], [6.233, 6.233, -4.298], [6.233, 2.078, -4.298], [2.078, 6.233, -4.298], [2.078, 2.078, -4.298], [0.0, 6.233, -2.695], [0.0, 2.078, -2.695], [4.156, 6.233, -2.695], [4.156, 2.078, -2.695], [0.0, 0.0, -1.348], [0.0, 4.156, -1.348], [4.156, 8.311, -1.348], [4.156, 4.156, -1.348], [6.233, 0.0, 0.0], [6.233, 4.156, 0.0], [2.078, 0.0, 0.0], [2.078, 4.156, 0.0], [6.233, 6.233, 1.603], [6.233, 2.078, 1.603], [2.078, 6.233, 1.603], [2.078, 2.078, 1.603], [0.0, 6.233, 3.206], [0.0, 2.078, 3.206], [4.156, 6.233, 3.206], [4.156, 2.078, 3.206], [0.0, 0.0, 4.554], [0.0, 4.156, 4.554], [4.156, 8.311, 4.554], [4.156, 4.156, 4.554], [6.208, -0.027, 5.927], [6.215, 4.067, 5.913], [2.101, 0.055, 5.912], [2.103, 4.13, 5.925], [5.848, 6.15, 7.461], [2.038, 6.26, 7.463], [2.485, 2.087, 7.602], [6.243, 2.009, 7.612], [0.211, 2.139, 8.974], [7.757, 6.619, 9.243], [4.392, 2.019, 9.565], [4.335, 6.358, 9.757], [1.85, 6.263, 10.034], [1.042, 3.951, 10.445], [6.141, 8.245, 10.461], [0.676, 0.179, 10.469], [5.949, 3.969, 10.691], [3.457, 4.103, 11.016], [3.254, 0.12, 11.038], [7.764, 5.514, 11.428], [7.866, 2.227, 11.492], [5.164, 2.007, 12.31], [5.183, 6.126, 12.25], [2.517, 2.063, 12.474], [2.593, 6.152, 12.547], [6.593, 8.219, 12.901], [1.071, 8.227, 12.958], [1.134, 4.071, 13.145], [6.636, 4.029, 13.249], [3.964, 8.187, 13.778], [4.011, 4.077, 13.811], [7.495, 6.232, 14.174], [7.519, 1.871, 14.196], [2.063, 6.159, 14.991], [2.093, 1.967, 14.954], [4.852, 6.15, 15.014], [4.796, 1.96, 15.058], [0.675, 4.052, 15.637], [0.612, 8.212, 15.544], [6.288, 4.041, 15.772], [6.245, 8.21, 15.781], [3.317, 4.043, 16.459], [3.317, 8.234, 16.454], [8.148, 6.131, 16.895], [8.167, 1.977, 16.876], [5.222, 6.116, 17.518], [5.261, 1.97, 17.568], [2.534, 6.138, 17.72], [2.522, 1.977, 17.733], [6.677, 4.052, 18.276], [6.68, 8.19, 18.256], [1.104, 4.065, 18.347], [1.097, 8.201, 18.322]]}}, {"contact_face": "(001)", "contact_strains_percent": [6.0, -3.3], "area_angstrom2": 69.1, "formula": "Al15As27Ga26In15Pd60", "electron_barrier_eV": 0.46, "hole_barrier_eV": 0.9, "interface_energy_J_per_m2": 0.98, "rough_electron_barriers_at_the_semiconductors_upper_and_lower_faces_from_the_field_in_its_middle_eV": [0.54, 0.38], "depth_of_the_deepest_atom_whose_bonding_differs_from_the_bulks_angstrom": 5.8, "k_mesh": [4, 2, 1], "largest_force_eV_per_angstrom": 0.04, "relaxation_settled": true, "thickest_mixed_layer_angstrom": 2.1, "contact_atoms": 86, "contact_atoms_over_3.6_angstrom_from_the_semiconductors": 58, "structure_from_the_learned_potential": {"lattice_angstrom": [[4.156, 4.156, 0.0], [-8.311, 8.311, 0.0], [-0.744, 1.402, 39.034]], "species": ["Ga", "Ga", "Ga", "Pd", "Pd", "Pd", "Pd", "Pd", "Pd", "Ga", "Ga", "In", "Pd", "Pd", "Pd", "Pd", "In", "As", "As", "Pd", "In", "Al", "Al", "Al", "Al", "As", "As", "As", "As", "As", "In", "In", "In", "In", "As", "As", "As", "As", "Al", "Al", "Al", "Al", "As", "As", "As", "As", "In", "In", "In", "In", "As", "As", "As", "As", "Al", "Al", "Al", "Al", "As", "As", "As", "As", "In", "In", "In", "In", "As", "As", "As", "As", "Pd", "Al", "Al", "Al", "Pd", "Pd", "Pd", "Pd", "Pd", "Pd", "Ga", "Ga", "Ga", "Pd", "Pd", "Pd", "Pd", "Pd", "Pd", "Ga", "Ga", "Ga", "Pd", "Pd", "Pd", "Pd", "Pd", "Pd", "Ga", "Ga", "Ga", "Pd", "Pd", "Pd", "Pd", "Pd", "Pd", "Ga", "Ga", "Ga", "Pd", "Pd", "Pd", "Pd", "Pd", "Pd", "Ga", "Ga", "Ga", "Pd", "Pd", "Pd", "Pd", "Pd", "Pd", "Ga", "Ga", "Ga", "Pd", "Pd", "Pd", "Pd", "Pd", "Pd", "Ga", "Ga", "Ga", "Pd", "Pd", "Pd", "Pd", "Pd", "Pd"], "cartesian_positions_angstrom": [[-1.869, 8.841, -12.94], [-4.87, 11.677, -13.066], [0.681, 6.002, -12.958], [-3.759, 7.145, -12.618], [-6.578, 9.719, -12.604], [-1.035, 4.239, -12.506], [-3.756, 9.926, -11.787], [1.631, 3.992, -11.44], [-1.115, 7.048, -11.367], [-5.892, 7.61, -11.409], [-0.284, 2.149, -11.316], [-3.078, 5.116, -10.993], [-1.514, 9.68, -10.114], [1.516, 6.658, -10.649], [-8.059, 8.167, -10.212], [-3.94, 8.082, -9.837], [-5.732, 10.225, -9.868], [-0.476, 6.304, -8.856], [-3.775, 6.009, -8.478], [0.248, 2.316, -8.876], [-2.11, 2.123, -8.043], [-0.212, 8.204, -7.224], [-4.155, 8.203, -7.276], [0.179, 0.168, -7.577], [-0.102, 4.218, -7.377], [-3.324, 10.285, -8.532], [-2.173, 8.3, -5.826], [-6.236, 8.339, -5.961], [2.126, 4.184, -6.075], [-2.164, 4.144, -5.9], [-2.078, 6.233, -4.298], [-6.233, 6.233, -4.298], [2.078, 2.078, -4.298], [2.078, 6.233, -4.298], [0.0, 6.233, -2.695], [-4.156, 6.233, -2.695], [-4.156, 10.389, -2.695], [0.0, 2.078, -2.695], [0.0, 8.311, -1.348], [-4.156, 8.311, -1.348], [0.0, 0.0, -1.348], [0.0, 4.156, -1.348], [-2.078, 8.311, 0.0], [-6.233, 8.311, 0.0], [2.078, 4.156, 0.0], [-2.078, 4.156, 0.0], [-2.078, 6.233, 1.603], [-6.233, 6.233, 1.603], [2.078, 2.078, 1.603], [2.078, 6.233, 1.603], [0.0, 6.233, 3.206], [-4.156, 6.233, 3.206], [-4.156, 10.389, 3.206], [0.0, 2.078, 3.206], [0.0, 8.311, 4.554], [-4.156, 8.311, 4.554], [0.0, 0.0, 4.554], [0.0, 4.156, 4.554], [-2.073, 8.286, 5.921], [-6.224, 8.277, 5.905], [2.074, 4.106, 5.912], [-2.092, 4.191, 5.911], [1.938, 6.224, 7.428], [1.952, 2.009, 7.534], [-2.115, 10.361, 7.521], [-2.012, 6.238, 7.572], [-0.174, 2.248, 9.071], [-4.125, 6.358, 9.227], [-4.229, 10.385, 9.251], [0.046, 6.234, 9.286], [-7.314, 8.52, 10.07], [-4.04, 4.151, 10.559], [-2.122, 10.436, 10.746], [2.794, 4.704, 10.722], [-4.492, 8.3, 10.804], [-2.02, 5.673, 10.877], [0.995, 2.938, 11.076], [0.771, 5.693, 11.751], [-4.539, 10.975, 11.896], [-1.884, 8.361, 12.031], [-0.972, 3.834, 12.288], [-6.376, 9.303, 12.369], [-3.653, 6.612, 12.517], [-3.389, 4.116, 12.99], [-0.638, 1.304, 12.968], [-6.114, 6.862, 13.118], [1.474, 3.414, 13.753], [-1.318, 6.148, 13.797], [-4.092, 8.9, 13.857], [1.174, 5.881, 14.309], [-1.593, 8.632, 14.506], [-4.387, 11.409, 14.4], [-1.169, 3.505, 14.786], [-3.945, 6.274, 14.948], [-6.758, 9.071, 14.834], [0.322, 7.729, 15.825], [-2.505, 10.539, 15.867], [3.038, 4.996, 15.812], [-2.025, 5.38, 16.235], [-4.86, 8.194, 16.255], [0.701, 2.654, 16.211], [0.435, 5.121, 16.814], [-2.344, 7.884, 16.871], [-5.132, 10.675, 16.834], [-1.651, 3.039, 17.682], [-4.437, 5.792, 17.73], [-7.209, 8.586, 17.686], [0.016, 7.475, 18.298], [-2.756, 10.252, 18.325], [2.778, 4.711, 18.284], [-1.784, 5.68, 18.696], [-4.553, 8.449, 18.704], [0.983, 2.916, 18.68], [0.884, 5.58, 19.692], [-1.88, 8.346, 19.721], [-4.66, 11.125, 19.698], [-0.916, 3.782, 20.086], [-3.679, 6.552, 20.11], [-6.462, 9.321, 20.068], [-3.401, 4.064, 20.708], [-6.165, 6.831, 20.717], [-0.629, 1.304, 20.685], [-1.33, 6.142, 21.557], [-4.085, 8.911, 21.55], [1.45, 3.379, 21.534], [1.138, 5.862, 22.164], [-1.615, 8.61, 22.197], [-4.358, 11.398, 22.158], [-1.204, 3.52, 22.552], [-3.956, 6.262, 22.577], [-6.72, 9.041, 22.521], [0.282, 7.745, 23.583], [-2.472, 10.5, 23.587], [3.042, 4.995, 23.516], [-2.057, 5.421, 23.994], [-4.806, 8.173, 23.952], [0.706, 2.645, 23.917], [0.405, 5.109, 24.628], [-2.315, 7.886, 24.68], [-5.142, 10.659, 24.528], [-1.702, 3.041, 25.358], [-4.371, 5.785, 25.406], [-7.209, 8.557, 25.244]]}, "structure_relaxed_in_r2scan": {"lattice_angstrom": [[4.156, 4.156, 0.0], [-8.311, 8.311, 0.0], [-0.737, 1.425, 39.077]], "species": ["Ga", "Ga", "Ga", "Pd", "Pd", "Pd", "Pd", "Pd", "Pd", "Ga", "Ga", "In", "Pd", "Pd", "Pd", "Pd", "In", "As", "As", "Pd", "In", "Al", "Al", "Al", "Al", "As", "As", "As", "As", "As", "In", "In", "In", "In", "As", "As", "As", "As", "Al", "Al", "Al", "Al", "As", "As", "As", "As", "In", "In", "In", "In", "As", "As", "As", "As", "Al", "Al", "Al", "Al", "As", "As", "As", "As", "In", "In", "In", "In", "As", "As", "As", "As", "Pd", "Al", "Al", "Al", "Pd", "Pd", "Pd", "Pd", "Pd", "Pd", "Ga", "Ga", "Ga", "Pd", "Pd", "Pd", "Pd", "Pd", "Pd", "Ga", "Ga", "Ga", "Pd", "Pd", "Pd", "Pd", "Pd", "Pd", "Ga", "Ga", "Ga", "Pd", "Pd", "Pd", "Pd", "Pd", "Pd", "Ga", "Ga", "Ga", "Pd", "Pd", "Pd", "Pd", "Pd", "Pd", "Ga", "Ga", "Ga", "Pd", "Pd", "Pd", "Pd", "Pd", "Pd", "Ga", "Ga", "Ga", "Pd", "Pd", "Pd", "Pd", "Pd", "Pd", "Ga", "Ga", "Ga", "Pd", "Pd", "Pd", "Pd", "Pd", "Pd"], "cartesian_positions_angstrom": [[-1.89, 8.805, -12.959], [-4.883, 11.624, -13.14], [0.691, 6.005, -12.94], [-3.762, 7.124, -12.6], [-6.587, 9.704, -12.623], [-1.033, 4.21, -12.533], [-3.746, 9.953, -11.776], [1.666, 3.989, -11.48], [-1.1, 7.055, -11.334], [-5.89, 7.633, -11.438], [-0.287, 2.14, -11.327], [-3.052, 5.089, -10.993], [-1.487, 9.718, -10.164], [1.536, 6.638, -10.624], [-8.026, 8.175, -10.189], [-3.941, 8.105, -9.798], [-5.724, 10.256, -9.878], [-0.488, 6.329, -8.802], [-3.739, 6.005, -8.49], [0.251, 2.317, -8.883], [-2.101, 2.098, -8.041], [-0.206, 8.227, -7.212], [-4.169, 8.196, -7.283], [0.172, 0.163, -7.583], [-0.104, 4.212, -7.392], [-3.28, 10.277, -8.506], [-2.185, 8.304, -5.828], [-6.252, 8.331, -5.954], [2.121, 4.165, -6.051], [-2.161, 4.156, -5.892], [-2.078, 6.233, -4.298], [-6.233, 6.233, -4.298], [2.078, 2.078, -4.298], [2.078, 6.233, -4.298], [0.0, 6.233, -2.695], [-4.156, 6.233, -2.695], [-4.156, 10.389, -2.695], [0.0, 2.078, -2.695], [0.0, 8.311, -1.348], [-4.156, 8.311, -1.348], [0.0, 0.0, -1.348], [0.0, 4.156, -1.348], [-2.078, 8.311, 0.0], [-6.233, 8.311, 0.0], [2.078, 4.156, 0.0], [-2.078, 4.156, 0.0], [-2.078, 6.233, 1.603], [-6.233, 6.233, 1.603], [2.078, 2.078, 1.603], [2.078, 6.233, 1.603], [0.0, 6.233, 3.206], [-4.156, 6.233, 3.206], [-4.156, 10.389, 3.206], [0.0, 2.078, 3.206], [0.0, 8.311, 4.554], [-4.156, 8.311, 4.554], [0.0, 0.0, 4.554], [0.0, 4.156, 4.554], [-2.072, 8.291, 5.899], [-6.223, 8.29, 5.901], [2.072, 4.116, 5.887], [-2.087, 4.191, 5.898], [1.933, 6.225, 7.423], [1.984, 2.039, 7.528], [-2.099, 10.359, 7.516], [-2.017, 6.246, 7.566], [-0.163, 2.225, 9.034], [-4.12, 6.325, 9.227], [-4.213, 10.394, 9.213], [0.045, 6.257, 9.252], [-7.316, 8.507, 10.054], [-4.053, 4.139, 10.564], [-2.132, 10.439, 10.764], [2.79, 4.699, 10.722], [-4.499, 8.302, 10.796], [-1.999, 5.666, 10.894], [0.993, 2.92, 11.056], [0.787, 5.696, 11.737], [-4.525, 10.982, 11.87], [-1.886, 8.372, 12.031], [-0.971, 3.835, 12.3], [-6.354, 9.298, 12.363], [-3.674, 6.602, 12.499], [-3.392, 4.104, 12.991], [-0.655, 1.308, 12.959], [-6.126, 6.863, 13.126], [1.5, 3.443, 13.712], [-1.31, 6.157, 13.769], [-4.082, 8.908, 13.832], [1.18, 5.894, 14.326], [-1.597, 8.623, 14.533], [-4.374, 11.409, 14.413], [-1.14, 3.511, 14.781], [-3.931, 6.295, 14.933], [-6.763, 9.095, 14.808], [0.326, 7.73, 15.822], [-2.506, 10.534, 15.868], [3.026, 4.986, 15.826], [-2.026, 5.374, 16.228], [-4.868, 8.202, 16.241], [0.716, 2.66, 16.206], [0.43, 5.12, 16.841], [-2.344, 7.87, 16.888], [-5.134, 10.673, 16.86], [-1.653, 3.032, 17.664], [-4.441, 5.786, 17.716], [-7.21, 8.585, 17.65], [0.016, 7.48, 18.312], [-2.754, 10.252, 18.34], [2.788, 4.714, 18.316], [-1.792, 5.675, 18.704], [-4.558, 8.442, 18.702], [0.976, 2.905, 18.687], [0.885, 5.586, 19.701], [-1.87, 8.354, 19.74], [-4.663, 11.12, 19.711], [-0.926, 3.776, 20.087], [-3.692, 6.544, 20.117], [-6.47, 9.302, 20.064], [-3.398, 4.062, 20.755], [-6.169, 6.832, 20.753], [-0.622, 1.31, 20.712], [-1.335, 6.142, 21.556], [-4.077, 8.892, 21.549], [1.445, 3.386, 21.534], [1.127, 5.878, 22.181], [-1.62, 8.596, 22.226], [-4.357, 11.381, 22.176], [-1.202, 3.527, 22.575], [-3.962, 6.26, 22.609], [-6.711, 9.04, 22.538], [0.269, 7.747, 23.639], [-2.472, 10.484, 23.613], [3.038, 4.992, 23.511], [-2.053, 5.43, 23.988], [-4.805, 8.184, 23.97], [0.714, 2.64, 23.916], [0.394, 5.102, 24.672], [-2.32, 7.879, 24.767], [-5.137, 10.659, 24.572], [-1.677, 3.03, 25.377], [-4.377, 5.81, 25.45], [-7.194, 8.557, 25.266]]}}], "notes_on_the_results": {"notes": ["in 1 of its 2 cells the two crystals have mixed, so the interface isn't abrupt: the barrier there is that of the mixed layer found, and not of the contact's own crystal and face, and the interface energy includes the heat of that reaction, as far as this thin cell and short search let it go", "the search could add or remove atoms at the chemical potentials given, as if from a reservoir, and the interface energy includes what that gained; had the two crystals been their only source, with pure elements left over or the alloy's proportions shifted, the same cells would give 1.33 J/m², or less if those elements reacted in turn", "along (001) this ordered alloy is a stack of pure planes, and the search tried only three of each face's four endings, so which parent compound's layer meets the contact, and a surplus of up to a plane, may come from that limit or from only a slight preference"]}, "run_times": ["structure search with the learned potential PET-MAD, 2 runs (117 to 143 atoms): 493 to 591 s each on 16 vCPUs (AMD EPYC).", "r²SCAN relaxation in our DFT code, 2 runs (117 to 143 atoms): 146 to 203 s each on 16 vCPUs (AMD EPYC).", "r²SCAN single point in our DFT code (117 atoms): 924 s on 16 vCPUs (Intel Xeon).", "r²SCAN single point in our DFT code (143 atoms): 139 s on 16 vCPUs (AMD EPYC)."]}